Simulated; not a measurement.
{"title": "Nb dissolved in C49 TiSi₂", "series": ["Guests in C49 TiSi₂, between the sites", "Guests in C49 TiSi₂, on the Si site", "Guests in C49 TiSi₂, on the Ti site", "Nb in silicides, between the sites", "Nb in silicides, on a metal's site", "Nb in silicides, on a non-metal's site"], "method": "Plane-wave PAW DFT in our DFT code, in a neutral periodic cell of the ideal crystal, of fixed size, at 0 K, with no zero-point energy or spin–orbit coupling. The learned potential PET-OMat-S 1.0 proposed starting structures, and gives none of the values. r²SCAN relaxed them with quicker settings: a 2×2×2 k-mesh, a smearing of 0.2 eV, coarser grids, larger cores for a host's late metals, and plane waves that fade out around 390 eV. r²SCAN's energies are single points at those structures, on a 5×5×5 mesh (interpolated from a coarser one) with that cutoff at 390 eV and a search for lower electronic and magnetic states, and are extrapolated from a smearing of 0.1 eV to none. PBEsol, RPBE and optB86b-vdW gave single points on the coarse mesh, with spin only where r²SCAN has moments and with those structures stretched to each one's own lattice, and take r²SCAN's correction for the mesh.", "definitions": "A solution energy is that of putting one guest atom in the crystal, and is positive where that costs energy. The guest comes from body-centred cubic Nb. A removed host atom goes to a reservoir at either of two limits. Each is where the host meets that pure element (hexagonal close-packed Ti; diamond-cubic Si) or, if that comes first, where the other element's vacancies cost nothing. Each method has its own limits, which are named as in r²SCAN. These are outer bounds, which ignore antisites, the host's other compounds and any that the guest would form. A relaxation volume is by how much the defect would swell the crystal at a fixed shape (which the bulk modulus also assumes), from the cell's pressure. The strain energy is roughly what that swelling would take off the solution energy, and hasn't been taken off. A route's highest saddle includes the making of any vacancy, and so is its activation energy in equilibrium, along its easiest direction. Routes and sites that aren't listed aren't compared, and may be lower.", "known_errors": "These solution energies haven't been checked against measurements. Interstitials' barriers in compounds haven't been checked against measurements. In compounds, activation energies were on average 51% off the measured ones, and 9 of 10 were too high. That misses our mark for the values. In tests, a final mesh 1.6 times as dense moved 9 solution energies by 0.03 eV on average (0.9% of their size, and 0.06 eV at most). Cells of twice the size moved 15 solution energies by 0.05 eV on average (1.4% of their size, and 0.19 eV at most). VASP in our DFT code's place moved 9 solution energies by 0.01 eV on average (0.3% of their size, and 0.03 eV at most).", "doubts": ["Some of these results are doubtful; see the notes after them."], "host": {"name": "C49 TiSi₂", "structure": "ZrSi₂ type (C49)", "space_group": "Cmcm (63)", "r²SCAN lattice constants, Å": [3.527, 13.514, 3.565], "r²SCAN bulk modulus, GPa": 139, "supercell": "120 sites, at least 13.2 Å from their images", "formation energy, eV per atom": {"r²SCAN": -0.55, "PBEsol": -0.67, "RPBE": -0.52, "optB86b-vdW": -0.57}, "r²SCAN mean Bader charges, e": {"Ti": 1.25, "Si": -0.62}, "r²SCAN chemical potentials, in eV from the pure elements'": {"Ti-rich (where Si vacancies cost nothing)": {"Ti": -0.25, "Si": -0.71}, "Si-rich": {"Ti": -1.66, "Si": 0.0}}}, "sites": {"on the Ti site": {"solution energy, eV": {"against pure Ti": {"r²SCAN": 0.39, "PBEsol": 0.43, "RPBE": 0.36, "optB86b-vdW": 0.44}, "Ti-rich (where Si vacancies cost nothing)": {"r²SCAN": 0.14, "PBEsol": 0.43, "RPBE": 0.16, "optB86b-vdW": 0.44}, "Si-rich": {"r²SCAN": -1.27, "PBEsol": -1.58, "RPBE": -1.21, "optB86b-vdW": -1.25}}, "agreement": "r²SCAN, PBEsol, RPBE and optB86b-vdW put its value against pure Ti from 0.36 to 0.44 eV, a spread of 21% of r²SCAN's value.", "in r²SCAN": {"guest's nearest atoms' distances, Å": {"Si": [2.61, 2.61, 2.61, 2.61, 2.68, 2.68, 2.68, 2.68, 2.86, 2.86], "Ti": [3.33, 3.33]}, "guest's Bader charge, e": 0.9, "guest's Bader volume, Å³": 13.8, "guest's moment, μB": 0.0, "relaxation volume, Å³": 2.2, "those distances in the perfect crystal, Å": {"Si": [2.58, 2.58, 2.58, 2.58, 2.66, 2.66, 2.66, 2.66, 2.81, 2.81], "Ti": [3.31, 3.31]}, "guest's distance from the site, Å": 0.02, "largest move of a host atom, Å": 0.04, "strain energy of the fixed cell, eV": 0.0, "atoms around the guest (x y z from it, Å)": "Si 1.78 0.65 1.79; Si 1.78 0.65 -1.79; Si -1.78 0.65 -1.79; Si -1.78 0.65 1.79; Si 1.78 -2.00 0.00; Si -1.78 -2.00 0.00; Si 0.00 -1.99 -1.80; Si 0.00 -1.99 1.80; Si -1.77 2.24 0.00; Si 1.77 2.24 0.00; Ti 0.00 2.81 -1.78; Ti 0.00 2.81 1.78"}}, "on the Si site": {"solution energy, eV": {"against pure Si": {"r²SCAN": 0.95, "PBEsol": 1.23, "RPBE": 0.93, "optB86b-vdW": 1.03}, "Ti-rich (where Si vacancies cost nothing)": {"r²SCAN": 0.24, "PBEsol": 0.22, "RPBE": 0.24, "optB86b-vdW": 0.18}, "Si-rich": {"r²SCAN": 0.95, "PBEsol": 1.23, "RPBE": 0.93, "optB86b-vdW": 1.03}}, "agreement": "r²SCAN, PBEsol, RPBE and optB86b-vdW put its value against pure Si from 0.93 to 1.23 eV, a spread of 32% of r²SCAN's value.", "in r²SCAN": {"guest's nearest atoms' distances, Å": {"Si": [2.62, 2.62, 2.69, 2.69, 2.72, 2.72], "Ti": [2.67, 2.67, 2.67, 2.67, 3.24, 3.24]}, "guest's Bader charge, e": 0.45, "guest's Bader volume, Å³": 15.3, "guest's moment, μB": 0.0, "relaxation volume, Å³": 10.0, "those distances in the perfect crystal, Å": {"Si": [2.38, 2.38], "Ti": [2.58, 2.58, 2.58, 2.58, 2.81, 2.81]}, "guest's distance from the site, Å": 0.57, "largest move of a host atom, Å": 0.18, "strain energy of the fixed cell, eV": 0.03, "atoms around the guest (x y z from it, Å)": "Si 0.00 1.97 -1.73; Si 0.00 1.97 1.73; Ti 1.85 -0.02 -1.93; Ti -1.85 -0.02 1.93; Ti 1.84 -0.02 1.93; Ti -1.85 -0.02 -1.93; Si 1.82 -1.98 0.00; Si -1.82 -1.98 0.00; Si 0.00 -1.99 1.85; Si 0.00 -1.99 -1.85; Ti 1.77 2.72 0.00; Ti -1.77 2.72 0.00", "each Wyckoff site's energy over the lowest, with the quicker settings, eV": [["4c", 0.0], ["4c", 0.96]]}}, "added, as an interstitial": {"solution energy, eV": {"r²SCAN": 4.39, "PBEsol": 4.53, "RPBE": 4.03, "optB86b-vdW": 4.2}, "agreement": "r²SCAN, PBEsol, RPBE and optB86b-vdW put it from 4.03 to 4.53 eV, a spread of 11% of r²SCAN's value.", "in r²SCAN": {"form": "The guest is on a site of Ti, 0.05 Å from its centre. An atom of Ti (2.8 Å from the guest) lies off the sites, 2.26 Å from an atom of Si.", "guest's nearest atoms' distances, Å": {"Si": [2.57, 2.6, 2.61, 2.7, 2.7, 2.76, 2.78, 2.8, 2.84, 3.01], "Ti": [2.82]}, "guest's Bader charge, e": 0.95, "guest's Bader volume, Å³": 13.9, "guest's moment, μB": 0.0, "relaxation volume, Å³": 33.1, "atoms around the guest (x y z from it, Å)": "Si 1.75 -0.65 -1.76; Si -1.80 -0.69 -1.75; Si 1.76 -0.65 1.82; Si 1.82 2.00 -0.03; Si 0.02 1.99 -1.83; Si -1.79 -1.06 1.81; Si 0.32 2.06 1.83; Si -1.80 2.13 -0.28; Ti -1.78 1.23 1.81; Si 1.74 -2.24 0.03; Si -1.79 -2.42 -0.04; Ti -0.02 -2.84 -1.77; Ti 0.00 -2.89 1.81", "strain energy of the fixed cell, eV": 0.28}}}, "compared": {"Ti-rich (where Si vacancies cost nothing)": {"lowest of these sites": {"r²SCAN": "Ti site", "PBEsol": "Si site", "RPBE": "Ti site", "optB86b-vdW": "Si site"}, "each route's highest saddle over the guest on its lowest site, eV": {"as an interstitial": {"r²SCAN": 6.11, "PBEsol": 6.19, "RPBE": 5.75, "optB86b-vdW": 6.03}, "by Ti vacancies": {"PBEsol": 8.71, "RPBE": 7.38, "optB86b-vdW": 8.24}}, "lowest of these routes": {"r²SCAN": "as an interstitial", "PBEsol": "as an interstitial", "RPBE": "as an interstitial", "optB86b-vdW": "as an interstitial"}}, "Si-rich": {"lowest of these sites": {"r²SCAN": "Ti site", "PBEsol": "Ti site", "RPBE": "Ti site", "optB86b-vdW": "Ti site"}, "each route's highest saddle over the guest on its lowest site, eV": {"as an interstitial": {"r²SCAN": 7.52, "PBEsol": 7.99, "RPBE": 7.13, "optB86b-vdW": 7.47}, "by Ti vacancies": {"PBEsol": 6.48, "RPBE": 6.0, "optB86b-vdW": 6.28}}, "lowest of these routes": {"r²SCAN": "by Ti vacancies", "PBEsol": "by Ti vacancies", "RPBE": "by Ti vacancies", "optB86b-vdW": "by Ti vacancies"}}}, "notes_on_the_results": {"doubts": ["The route by Ti vacancies has doubts, which its own record lists."]}, "run_times": ["r²SCAN relaxation of the perfect supercell, in our DFT code (120 atoms): 64 s on 16 vCPUs (AMD EPYC).", "r²SCAN single points at the full cutoff, on the fine mesh with a search for lower electronic states, and on the coarse mesh, in our DFT code, 10 runs (120 to 121 atoms): 26 to 36 s each on one H100.", "single points in PBEsol, RPBE, optB86b-vdW, in our DFT code, 4 runs (120 to 121 atoms): 11 to 44 s each on one H100.", "relaxations of a reference crystal or molecule in each functional, in our DFT code, 8 runs (1 to 8 atoms): 5 to 69 s each on 8 vCPUs (AMD EPYC).", "a search for single sites' forms with the learned potential PET-OMat-S 1.0, which only proposes structures, 2 runs (120 atoms): 73 to 118 s each on 4 vCPUs (AMD EPYC).", "r²SCAN relaxations of one site, in our DFT code, 2 runs (120 atoms): 337 to 686 s each on 8 vCPUs (AMD EPYC 9755, Intel Xeon Platinum 8488C).", "a search for forms and paths with the learned potential PET-OMat-S 1.0, which only proposes structures, 2 runs (121 atoms): 1,547 to 3,116 s each on 8 vCPUs (Intel Xeon).", "a stretch of the search for the lowest path, which is many r²SCAN relaxations and elastic bands, in our DFT code, 2 runs (121 atoms): 666 to 930 s each on one H100."]}